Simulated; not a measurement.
{"formula": "AgCuAl2Se4", "space_group": "I-42m", "property": "point defect", "of": {"defect": "Al vacancy"}, "method": {"name": "HSE06 supercell at one k-point, with the atoms held where r²SCAN left them after a search in PBEsol, and corrected for its size", "program": "VASP 6.6.1, with our DFT code for the band gap and the permittivities, and pydefect 0.10.1 for the correction", "known_error": "This sort of defect wasn't checked systematically, but donors' levels deeper than 0.1 eV were 0.3 eV from measured ones on average, and anion vacancies' 0.5 eV."}, "notes": ["Charges from +1 to −3 were calculated, in a supercell of 48 atoms whose images lie 10.6 Å apart. There, at one mean-value k-point, away from Γ, VASP relaxed 24 defect structures with PBEsol, and then, with r²SCAN, the best at each charge that the defect held. A relaxation stops, often at its first step in the second functional, once it is predicted to gain under 4 meV more in the first or 8 meV in the second, and that gain is counted. One that runs out of steps may have up to 50 meV left. The size correction (after Kumagai and Oba) uses a static permittivity of 8.3 to 8.9 by axis.", "Each charge's spin was chosen at a k-point that splits degenerate levels, and in PBEsol unless another came close there, so a higher one may be the true one.", "The remaining notes are on the crystal's structure and ground state.", "r²SCAN puts Cu's and Ag's filled d levels too high, so such a compound's gap is typically 0.6 to 1.1 eV too narrow, and can close."], "caution": "Some of these results are doubtful; see the notes after them.", "values": {"host_band_gap_eV": 1.75, "stable_charges": [0, -1, -2, -3], "further_charges_may_be_stable": true, "transition_levels": [{"charges": "0/-1", "above_valence_band_eV": 0.47, "below_conduction_band_eV": 1.28}, {"charges": "-1/-2", "above_valence_band_eV": 0.76, "below_conduction_band_eV": 0.98}, {"charges": "-2/-3", "above_valence_band_eV": 1.17, "below_conduction_band_eV": 0.57}]}, "structure": {"cell": {"a": 5.595, "c": 11.775}, "sites": [["Ag", "2a", 0, 0, 0], ["Cu", "2b", 0, 0, 0.5], ["Al", "4d", 0, 0.5, 0.25], ["Se", "8i", 0.2346, 0.2346, 0.368]], "relaxed_in": "r²SCAN", "starting_structure": "a calculated one from the Alexandria database"}, "ground_state": {"method": "r²SCAN", "program": "our DFT code", "energy_above_hull_meV_per_atom": 34, "magnetic_order": "none"}, "notes_on_the_results": {"notes": ["VASP then ran HSE06 on four of the defect's structures and on the perfect cell, with the atoms held. Those are the states that were stable in r²SCAN or might become so, and the hybrid hasn't tested any other charge. The valence-band top is the perfect cell's highest level, moved by r²SCAN's step from its k-point to the true top, and the gap of 1.7 eV is HSE06's by our DFT code.", "As the Fermi level rises through the gap, the defect's charge goes from 0 to −1, then −2, then −3. (0/−1) lies 0.47 eV above the valence-band top and 1.28 eV below the conduction-band bottom. (−1/−2) lies 0.76 eV above the valence-band top and 0.98 eV below the conduction-band bottom. (−2/−3) lies 1.17 eV above the valence-band top and 0.57 eV below the conduction-band bottom. No positive state was found to be stable in the gap.", "Counting from the valence-band top, the study from r²SCAN's energies, in the same gap, has (0/−1) at 0.10 eV; (−1/−3) at 1.00 eV. Not all of that study's levels are settled.", "At a charge of −3, its 4 nearest Se (at first 2.42 Å away) move about 0.05 Å inwards. At a charge of −2, with one unpaired electron, its 4 nearest Se (at first 2.42 Å away) move about 0.05 Å inwards. At a charge of −1, with two unpaired electrons and 51% of the atoms' spin on four Se and two Cu, its 4 nearest Se (at first 2.42 Å away) move about 0.1 Å inwards. At a charge of 0, with three unpaired electrons, its 4 nearest Se (at first 2.42 Å away) move about 0.1 Å inwards.", "At a charge of 0 and −2 a carrier has a wide orbital, which in so small a cell gains up to 0.12 eV too much by exchange with itself, so it may be bound that much less.", "At a charge of +1 at least one starting structure didn't settle, or rearranged the whole cell, and is left out. At a charge of −1 or above, the vacancy's holes can bond the anions around it in many ways. So further starting structures brought those anions together, or moved one towards the empty site. The most promising new structures, if any, were also relaxed in r²SCAN, and count where it finds them clearly lower. A still lower one isn't ruled out.", "The study in r²SCAN has these doubts, which the hybrid hasn't tested. With the Fermi level at the conduction-band bottom, Cu on Al's site and a distant vacancy of Cu together cost 1.5 eV less, so there this vacancy may turn into such a pair."]}, "run_times": {"this_property": ["Our DFT code, r²SCAN single point (8 atoms, 75 k-points): 11 s on 4 vCPUs (Intel Xeon Platinum 8488C).", "Our DFT code, HSE06 single point (8 atoms, 75 k-points): 35 s on 16 vCPUs (Intel Xeon).", "Our DFT code, r²SCAN single point with band energies (8 atoms, 147 k-points, bands at 4 k-points): 12 s on 4 vCPUs (Intel Xeon).", "Our DFT code, r²SCAN DFPT Γ-point phonons, permittivity and Born charges with their ground state (8 atoms, 147 k-points, 8×8×8 k-mesh for the density and further k-points of its own for the field's response): 3.2 min on 4 vCPUs (Intel Xeon 6975P-C).", "pydefect, finite-size charge corrections, 28 runs: 2 to 3 s each on 4 vCPUs, summing to 68 s.", "Its runs, timed or not, include those on the perfect crystal, and the semilocal search for the defect's structures."]}}